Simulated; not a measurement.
{"formula": "Ba2Ni(OH)6", "space_group": "P2_1/c", "property": "lattice thermal conductivity", "of": {"temperature_K": 600}, "method": {"name": "the phonons' Boltzmann equation with three-phonon, four-phonon and isotope scattering but none by spins, and wave-like tunnelling between branches, on forces from r²SCAN+U", "program": "The DFT code, phono3py 4.13 and FourPhonon 1.3, with our own scripts for the force constants", "known_error": "In our tests near 300 K, some in PBEsol, crystals that were too anharmonic for this method or had imaginary modes came out at 0.3 to 4 times the measured value."}, "notes": ["The forces are those of the antiferromagnetic state that was calculated, at 0 K. Heat that the spins carry is left out, and so is their scattering of phonons. That scattering would lower the lattice's part, above all where the spins are disordered. In our test at 300 K, MnF₂, MnO and MnTe, and NiO and Fe₂O₃ with a U, came out at 0.7 to 1.4 times their measured conductivities, but Cr₂O₃ at 3.4 times.", "Wavevectors q are in the reciprocal axes of the conventional cell.", "The remaining notes are on the crystal's structure and ground state.", "In our tests on oxides of divalent Mn or Ni, the gap in r²SCAN with a U was mostly too narrow, by up to 1.8 eV.", "r²SCAN+U can choose the wrong magnetic order, or give one to a crystal that really has none."], "caution": "Some of these results are doubtful; see the notes after them.", "values": {"conductivity_W_per_m_K": null}, "structure": {"cell": {"a": 5.983, "b": 6.26, "c": 10.329, "beta": 125.08}, "sites": [["Ba", "4e", 0.2686, 0.0636, 0.7473], ["Ni", "2a", 0, 0, 0], ["O", "4e", 0.1636, 0.0118, 0.2414], ["O", "4e", 0.2187, 0.7267, 0.0357], ["O", "4e", 0.3415, 0.2056, 0.042], ["H", "4e", 0.2675, 0.1762, 0.4684], ["H", "4e", 0.3194, 0.5801, 0.8075], ["H", "4e", 0.3054, 0.7224, 0.9807]], "relaxed_in": "r²SCAN+U (U = 2.4 eV on Ni)", "starting_structure": "a measured one from the Crystallography Open Database"}, "ground_state": {"method": "r²SCAN+U", "program": "dft", "energy_above_hull_meV_per_atom": 0, "magnetic_order": "antiferromagnetic"}, "notes_on_the_results": {"notes": ["The conductivity isn't settled, since in displacements as large as thermal motion's at 600 K the cubic forces are 32.0% of the harmonic ones, and we trust force constants of the lattice at rest only up to 30%. The fitted force constants give no imaginary phonon.", "Its phonons' widths are on average 58.5% of their frequencies, counting none as over 100%, where we trust this perturbation theory only up to 8%. Without four-phonon scattering, whose calculated rates are unsure once they are so high, the mean width would be 10.3%. The solution itself came to 1.76 W/(m K), as a mean over directions. That and the figures below may be far off, and count as no values. In our tests, crystals that were too anharmonic mostly came out at 0.4 to 0.9 times their measured conductivities, but CuI at 4 times. The force constants were fitted to the forces in 70 randomly displaced supercells, with Born charges found by perturbation theory with PBEsol+U, on the crystal as relaxed in that, with a U of 6.2 eV on Ni.", "By direction, the solution came to 1.99 W/(m K) along a, 1.56 along b and 2.01 along c, and its principal values are 1.56, 1.62 and 2.10. The lowest lies along b.", "The heat capacity is 3.12 MJ/(m³ K). In displacements as large as classical thermal motion's, the cubic forces are 32% of the harmonic ones. The strongest bonds set that figure, which says little of a loosely held atom. Over all the modes, most of which carry little heat, the phonons' widths are on average 58.5% of their frequencies, and would be 10.3% without four-phonon scattering. Four-phonon collisions make 71% of the scattering of those that carry the heat.", "Half of the heat is carried by phonons below 39 cm⁻¹, and nine tenths below 260, in a spectrum that reaches 3739 and whose widest gap runs from 908 to 3674. Half is carried by free paths of over 1.3 nm, in modes that hold 0.38% of the heat capacity. Half is carried by phonons that are faster than 2.1 km/s, and half by those that live longer than 0.59 ps. These medians follow whichever modes still carry the heat, so more scattering can raise them.", "By frequency, in steps of 50 cm⁻¹ from zero, the shares of the heat are 65, 18, 3, 2, 2, 3 and 4%, with 3% above 350. By branch, counted from the lowest at each wavevector, the first 6 carry 15, 38, 18, 4, 2 and 1%, and the other 84 together 22%.", "These are the 8 modes with the largest shares of the heat on this mesh of 147 wavevectors, each with its number of equivalent wavevectors, its frequency, speed and lifetime, and their joint share: branch 2 at q = (0, 1/7, 0), ×2, 20 cm⁻¹, 2.5 km/s, 5.5 ps, 8.1%; branch 2 at q = (1/7, 0, 0), ×2, 26 cm⁻¹, 2.5 km/s, 2.8 ps, 5.7%; branch 3 at q = (0, 1/7, 0), ×2, 24 cm⁻¹, 2.9 km/s, 2.3 ps, 4.5%; branch 2 at q = (1/7, 0, −1/3), ×2, 24 cm⁻¹, 2.0 km/s, 2.8 ps, 4.5%; branch 3 at q = (1/7, 0, −1/3), ×2, 46 cm⁻¹, 3.7 km/s, 0.72 ps, 3.8%; branch 2 at q = (1/7, 1/7, 0), ×4, 29 cm⁻¹, 2.4 km/s, 1.2 ps, 3.6%; branch 2 at q = (2/7, 0, −1/3), ×2, 39 cm⁻¹, 3.2 km/s, 1.1 ps, 3.0%; branch 2 at q = (0, 0, 1/3), ×2, 34 cm⁻¹, 2.5 km/s, 1.3 ps, 2.9%. The modes nearest Γ also stand for the longer waves that the mesh misses, so their shares, and those of the lowest frequencies, depend on the mesh. The four-phonon rates are sampled at random, so the lifetime and share of a mode that is scattered mostly that way can be far off.", "It would be 25% higher without four-phonon scattering, the same with one isotope of each element, and the same by relaxation times. Tunnelling between modes gives 94% of it, or 1.7 W/(m K), which is left out of the shares of the heat above. In grains of 100 nm, whose walls scatter every phonon, it is 1.76 W/(m K), or 100% as much. That includes 1.7 W/(m K) of tunnelling, which was calculated again with the walls' scattering added to the modes' widths. Of the heat in those grains, tunnelling aside, half is carried below 40 cm⁻¹ and nine tenths below 266, and the lowest three branches carry 70%. With tunnelling, the conductivity within such a grain is 1.99 W/(m K) along a, 1.56 along b and 2.01 along c. Tunnelling isn't calculated again for the mean values without four-phonon scattering and with one isotope of each element, but is held at 1.7 W/(m K).", "By the fitted force constants, the lowest optical mode at Γ is 64 cm⁻¹, with 92% of its kinetic energy on Ba; and the lowest mode of the waves that double the cell, at q = (1/2, 0, 0), is 40 cm⁻¹, with 67% of its kinetic energy on Ba, 20% on O and 11% on Ni. A mode can be low because its atoms are heavy, so these shares needn't show which atom is held most loosely.", "At 600 K its phonons are strongly damped. Heat then also shifts their frequencies, which is left out, and can change the value by a third or more. The widths and the four-phonon share may be too high, and the conductivity too low, since the crystal has stiff bonds, with phonons up to 3739 cm⁻¹, and where such bonds swing, as in a molecular ion, this method can overstate four-phonon scattering. Hydrogen's zero-point motion is large, and its effect on the force constants is left out. In our test, r²SCAN gave LiH 1.5 times its measured conductivity, and NaH 3 times a pressed pellet's.", "A separate calculation of its harmonic spectrum, by frozen waves, found no imaginary mode at its own wavevectors."]}, "run_times": {"this_property": ["Drawing of randomly displaced supercells: 4 s on 4 vCPUs (Intel Xeon).", "r²SCAN+U single point, 74 runs (spin-polarised): from 11 s (90 atoms, 4 k-points) to 56 s (150 atoms, 4 k-points) on 16 vCPUs, summing to 34 min.", "PBEsol+U single point, 2 runs (30 atoms, spin-polarised): 9 s (36 k-points) and 22 s (140 k-points) on 16 vCPUs (AMD EPYC).", "PBEsol+U relaxation (30 atoms, 36 k-points, spin-polarised, 7 steps): 20 s on 16 vCPUs (AMD EPYC).", "PBEsol+U single point with band energies, 2 runs (30 atoms, 140 k-points, spin-polarised): 28 s (bands at 29 k-points) and 56 s (bands at 139 k-points) on 16 vCPUs (AMD EPYC).", "PBEsol+U DFPT permittivity and Born charges with their ground state (30 atoms, 36 k-points, further k-points of its own for the field's response, spin-polarised): 76 s on 16 vCPUs (AMD EPYC).", "phono3py and FourPhonon, phonon Boltzmann transport with three-phonon scattering and randomly sampled four-phonon processes, after a fit of force constants to given forces (30 atoms, 147 three-phonon q-points): 6.3 min on 16 vCPUs (AMD EPYC).", "Together these used 12 vCPU-hours."]}}